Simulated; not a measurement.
{"formula": "Mo2O3(PO4)2", "space_group": "Pnma", "property": "refractive index and optical absorption", "method": {"name": "r²SCAN by independent particles, moved to HSE06's gap, without excitons, local fields, phonons or spin–orbit coupling", "program": "dft", "known_error": "In our tests on 54 crystals with direct gaps over 1.2 eV, it missed the refractive index measured below the gap by 3% on average, while Abbe numbers were about a quarter too high, and absorption near the edge was often only half the measured."}, "notes": ["The onsets share the error of HSE06's gap. In our tests on 25 oxides of early transition metals to which it gave 2 to 4 eV, HSE06 missed the measured gap, mostly an edge of absorption, by 0.4 eV on average, and was usually too wide.", "Coordinates of k are in the reciprocal axes of the conventional cell.", "The remaining notes are on the crystal's structure and ground state.", "A crystal with this formula and space group has been made, but this one began from another, predicted structure, and needn't have the same arrangement of atoms.", "The gap in r²SCAN is typically 20 to 30% too narrow, by our tests."], "values": {"refractive_index_at_long_wavelengths": 2.04, "electronic_permittivity": 4.15, "refractive_index_at_589_nm": 2.14, "refractive_index_at_589_nm_by_polarisation": {"along a": 2.1, "along b": 2.16, "along c": 2.17}, "birefringence_at_long_wavelengths": 0.051, "birefringence_at_589_nm": 0.075, "abbe_number": 12, "onset_of_direct_absorption_at_1_per_μm_eV": 3.19, "onset_above_band_gap_eV": 0.11, "onset_of_direct_absorption_at_10_per_μm_eV": 3.39, "direct_absorption_at_589_nm_per_μm": 0, "efficiency_of_an_ideal_solar_cell_0.5_μm_thick_by_direct_absorption_percent": 2.7}, "structure": {"cell": {"a": 15.944, "b": 6.25, "c": 8.05}, "sites": [["Mo", "4c", 0.0624, 0.25, 0.2334], ["Mo", "4c", 0.1983, 0.25, 0.5897], ["P", "4c", 0.244, 0.25, -0.0044], ["P", "4c", 0.4148, 0.25, 0.588], ["O", "4c", 0.1067, 0.25, 0.6888], ["O", "4c", 0.1524, 0.25, 0.0335], ["O", "4c", 0.159, 0.25, 0.3691], ["O", "4c", 0.2611, 0.25, 0.8087], ["O", "4c", 0.3283, 0.25, 0.5131], ["O", "4c", 0.4812, 0.25, 0.4517], ["O", "4c", 0.4932, 0.25, 0.1113], ["O", "8d", 0.069, 0.5559, 0.2035], ["O", "8d", 0.2101, 0.556, 0.5742]], "relaxed_in": "r²SCAN", "starting_structure": "a guess, made by putting other elements into another crystal's structure, and relaxing or resizing it with learned potentials"}, "ground_state": {"method": "r²SCAN", "program": "dft", "energy_above_hull_meV_per_atom": 0, "magnetic_order": "none"}, "notes_on_the_results": {"notes": ["Every transition is moved up by 1.01 eV, which makes the least direct gap 3.18 eV, as in HSE06. The band gap in HSE06 is 3.08 eV, and without phonons nothing is absorbed between the two.", "The transition across r²SCAN's least direct gap, at a point near k = (0, 0.25, 0), is forbidden or nearly so: its Kane energy 2|p|²/m is under 0.01 eV. The first transition at that point whose mean Kane energy is 1 eV or more lies 1.79 eV higher.", "The polarisations' onsets lie close together: their spread, from where one reaches 1 per μm to where all do, is 0.01 eV.", "Up to 10 eV, the mean ε₂, smoothed by 0.1 eV, has peaks of 3.1 at 4.1 eV, 5.0 at 5.1 eV, 3.2 at 6.4 eV and 2.7 at 9.4 eV.", "Sunlight (AM1.5G) offers 1.4 mA/cm² above the band gap of 3.08 eV, of which a film 500 nm thick on a mirror, with no reflection at its front, absorbs 1.1 by direct transitions. With only the radiative loss of a perfect absorber with that gap, a film's efficiency would be 2.7%."]}, "run_times": {"this_property": ["HSE06 single point with band energies (60 atoms, 8 k-points, bands at 6 k-points): 64 s on 32 vCPUs (Intel Xeon).", "r²SCAN single point with independent-particle optics (60 atoms, 24 k-points, 12-point k-mesh for the optics, 422 bands, k·p interpolation between the k-points): 1.9 min on 16 vCPUs (Intel Xeon).", "r²SCAN single point with independent-particle optics (60 atoms, 24 k-points, 1 k-point for the optics, 124 empty bands): 58 s on 16 vCPUs (Intel Xeon).", "Together these used 80 vCPU-minutes."]}}